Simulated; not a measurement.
{"formula": "AuAlS2", "space_group": "Ibam", "property": "spin–orbit splittings at the band edges", "method": {"name": "r²SCAN with spin–orbit coupling", "program": "dft", "known_error": "In our tests on 11 semiconductors with no atom heavier than tellurium, r²SCAN's split-off energies were typically 5% under the measured ones (in Carrier and Wei, arXiv:cond-mat/0403409), while its gaps are usually too narrow, and its spin splittings have had only one test against measurement (Sakano et al., arXiv:1205.3005)."}, "notes": ["The bands, and so the gap, were made self-consistent with spin–orbit coupling, with no atom moved.", "The crystal has an inversion, which with time reversal keeps every level twofold, so no band's spins are split.", "Coordinates of k are in the reciprocal axes of the conventional cell.", "The remaining notes are on the crystal's structure and ground state.", "The gap in r²SCAN+rVV10 is typically 20 to 30% too narrow, by our tests.", "With spin–orbit coupling a gap in r²SCAN+rVV10 is usually too narrow, so it needn't be nearer the real one than the gap without."], "values": {"r²SCAN_gap_without_the_coupling_eV": 1.67, "r²SCAN_gap_with_the_coupling_eV": 1.43, "valence_top_at": "zone-boundary point k = (0, 1, 0)", "conduction_bottom_at": "Γ", "valence_spin_splitting_meV": 0, "valence_spin_splitting_coefficient_α_eV_Å": 0, "conduction_spin_splitting_meV": 0, "conduction_spin_splitting_coefficient_α_eV_Å": 0}, "structure": {"cell": {"a": 6.362, "b": 8.949, "c": 5.991}, "sites": [["Au", "4c", 0, 0, 0], ["Al", "4b", 0.5, 0, 0.25], ["S", "8j", 0.1879, 0.362, 0]], "relaxed_in": "r²SCAN+rVV10", "starting_structure": "a calculated one from the Alexandria database"}, "ground_state": {"method": "r²SCAN+rVV10", "program": "dft", "energy_above_hull_meV_per_atom": 47, "magnetic_order": "none"}, "notes_on_the_results": {"notes": ["Without the coupling, the conduction edge at Γ has three levels within 463 meV. With it, the second pair of levels there lies 221 meV higher than the first, and the third 649 meV higher. The closest fit to one threefold level has a split-off energy of 303 meV. That doesn't count as a value, since levels so far apart may be unrelated, and fit by chance.", "Without the coupling, the valence edge isn't a threefold level that lies clear of the other bands, so it gets no split-off energy.", "The remaining notes are on the crystal's structure and ground state.", "The crystal lies 47 meV per atom above another structure of this formula, one from OQMD in space group R-3m."]}, "run_times": {"this_property": ["r²SCAN single point, 2 runs (8 atoms): 6 s (4×4×4 k-mesh) and 8 s (288 k-points) on 4 vCPUs (AMD EPYC).", "r²SCAN single point with band energies, 2 runs (8 atoms, 4×4×4 k-mesh): 6 s (bands at 8 k-points) and 10 s (bands at 76 k-points) on 4 vCPUs (AMD EPYC).", "r²SCAN+SOC single point with band energies (8 atoms, 4×4×4 k-mesh, with a search for the band edges over many further k-points): 8 s on 16 vCPUs (AMD EPYC).", "Together these used 4.1 vCPU-minutes."]}}